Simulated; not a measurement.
{"material": "Nb₃Os on 3C-SiC(001)", "family": "contacts to silicon carbide", "design": {"semiconductor": "3C-SiC", "face": "(001)", "contact": "Nb3Os"}, "name": "Nb₃Os on 3C-SiC(001)", "semiconductor": "3C-SiC", "semiconductor_face": "(001)", "contact": "Nb3Os", "contact_structure": "relaxed from COD 1523064", "contact_space_group": "Pm-3n", "spin": "none, so any magnetic order is left out", "terminating_element": null, "segregated_element": null, "method": "Periodic cells of alternating semiconductor and contact, each with two interfaces and its own orientation of the contact, which takes the strain. The learned potential PET-MAD chose each cell's endings and arrangement. Our DFT code then relaxed all but the semiconductor's middle in r²SCAN (PAW, 480 eV). A barrier joins r²SCAN's Fermi level to the bulk's HSE06 band edges through the electrostatic potential in that middle, with spin–orbit coupling in the valence edge. It and the interface energy are means of the cell's two interfaces. The interface energy is against the bulk semiconductor and the strained contact, whose strain energy is the learned potential's, at the chemical potentials given, which are in the middle of any range that is left free, and against the pure element for any added atoms. That with no reservoir has each cell at the potentials that favour it least, of those that the two crystals allow. A relaxation has settled once its forces are under 0.12 eV/Å and the next step promises under 0.03 eV, or once they are under 0.35 eV/Å and two steps have gained under 0.03 eV.", "check_against_measurements": {"summary": "This method failed its comparison with measurements on such contacts. Against 8 published barriers of cleanly laid or reacted contacts on bare 6H-SiC, it was 0.39 eV off (root mean square), and 0.18 eV too high on average. Seven more, on oxygen-covered 3C-SiC, were 0.71 eV too low. Over all 15, the difference between two contacts was 0.51 eV off, which is worse than the 0.41 eV of predicting none, and had the right sign in only 12 of 23 pairs that differ by 0.2 eV or more. Most compounds, and interface energies, are unchecked. The calculated gaps are 0.11 to 0.14 eV under the measured ones in Hara's thesis (Kyoto University). So these values are this method's, and aren't known to be a real contact's.", "properties": {}}, "notes": ["with one cell, the barrier is that of the arrangement found, and another search could give a different one", "every interface is clean and at 0 K; the search lets the outer 3 to 4 Å of each crystal mix, which for a reactive metal can take up most or all of the contact, as that may be only 11 Å thick", "the search is short and can miss the lowest arrangement, and the barriers have no image lowering or band bending", "the k-mesh is shifted to leave out the zone's centre, so states at a band's very edge aren't sampled; a negative barrier means that the Fermi level lies in the band, and its size is rough", "VASP supplied the band edges' small steps from the k-mesh to the true extrema, and the spin–orbit shift"], "electron_barrier_eV": 0.7, "hole_barrier_eV": 1.52, "hse06_band_gap_eV": 2.22, "interface_energy_J_per_m2": 2.26, "interface_energy_with_no_reservoir_J_per_m2": 2.51, "values_are": "means over the cells", "cells_without_a_result": 0, "barrier_standard_error_eV": 0.27, "barrier_standard_error_is": "from the 0.27 eV by which such a contact's cells usually scatter", "chemical_potentials_against_the_elements_eV": {"Si": -0.36, "C": -0.36, "Nb": -0.2, "Os": -0.61}, "cells": [{"contact_face": "(100)", "contact_strains_percent": [-5.4, -5.4], "area_angstrom2": 47.4, "formula": "C55Nb32Os10Si58", "electron_barrier_eV": 0.7, "hole_barrier_eV": 1.52, "interface_energy_J_per_m2": 2.26, "rough_electron_barriers_at_the_semiconductors_upper_and_lower_faces_from_the_field_in_its_middle_eV": [0.78, 0.63], "k_mesh": [4, 4, 1], "largest_force_eV_per_angstrom": 0.13, "relaxation_settled": true, "thickest_mixed_layer_angstrom": 0.0, "contact_atoms": 42, "contact_atoms_over_3.6_angstrom_from_the_semiconductors": 26, "structure_from_the_learned_potential": {"lattice_angstrom": [[3.079, 6.157, 0.0], [-6.157, 3.079, 0.0], [1.893, -1.357, 39.399]], "species": ["Nb", "Nb", "Nb", "Os", "Nb", "Nb", "Os", "Nb", "Nb", "Nb", "Si", "Si", "Si", "Si", "C", "C", "C", "C", "C", "Si", "Si", "Si", "Si", "Si", "C", "C", "C", "C", "C", "Si", "Si", "Si", "Si", "Si", "C", "C", "C", "C", "C", "Si", "Si", "Si", "Si", "Si", "C", "C", "C", "C", "C", "Si", "Si", "Si", "Si", "Si", "C", "C", "C", "C", "C", "Si", "Si", "Si", "Si", "Si", "C", "C", "C", "C", "C", "Si", "Si", "Si", "Si", "Si", "C", "C", "C", "C", "C", "Si", "Si", "Si", "Si", "Si", "C", "C", "C", "C", "C", "Si", "Si", "Si", "Si", "Si", "C", "C", "C", "C", "C", "Si", "Si", "Si", "Si", "Si", "C", "C", "C", "C", "C", "Si", "Si", "Si", "Si", "Si", "C", "C", "C", "C", "C", "Si", "Si", "Si", "Si", "Nb", "Nb", "Os", "Os", "Nb", "Nb", "Nb", "Nb", "Nb", "Nb", "Os", "Os", "Nb", "Nb", "Nb", "Nb", "Nb", "Nb", "Nb", "Nb", "Nb", "Nb", "Os", "Os", "Nb", "Nb", "Os", "Os", "Nb", "Nb", "Nb", "Nb"], "cartesian_positions_angstrom": [[-1.904, 1.378, -16.225], [-3.408, 5.971, -16.156], [-3.083, 8.71, -15.083], [0.538, 2.219, -14.894], [0.844, 4.86, -14.862], [-3.83, 3.265, -14.893], [-1.184, 6.685, -14.763], [-1.527, 4.031, -14.832], [-1.662, 1.424, -13.441], [-3.201, 6.199, -13.04], [0.179, 3.116, -12.584], [-0.414, 6.09, -12.528], [-5.744, 3.031, -12.536], [-3.266, 3.212, -12.392], [-0.035, 1.535, -11.484], [-3.042, 7.687, -11.454], [0.036, 7.683, -11.446], [-0.036, 4.616, -11.422], [-3.08, 4.71, -11.374], [1.56, 4.637, -10.4], [-1.542, 7.682, -10.361], [-4.624, 4.655, -10.357], [-1.566, 4.62, -10.33], [-1.533, 1.526, -10.327], [-4.62, 3.088, -9.274], [1.524, 3.108, -9.273], [1.546, 6.152, -9.263], [-1.543, 3.07, -9.256], [-1.528, 6.161, -9.248], [-3.083, 6.166, -8.176], [-3.073, 9.235, -8.172], [-3.086, 3.081, -8.172], [-0.001, 3.088, -8.169], [0.005, 6.159, -8.164], [-3.082, 4.623, -7.086], [0.002, 1.543, -7.084], [-3.081, 7.7, -7.079], [-3.079, 1.543, -7.079], [-0.001, 4.622, -7.076], [-4.619, 4.619, -5.991], [-1.538, 1.543, -5.99], [-1.542, 4.621, -5.991], [-1.54, 7.697, -5.989], [1.539, 4.62, -5.987], [-4.618, 3.08, -4.901], [1.539, 3.079, -4.9], [1.539, 6.16, -4.901], [-1.54, 3.082, -4.902], [-1.54, 6.158, -4.9], [0.0, 6.157, -3.81], [-3.079, 3.079, -3.81], [-3.079, 6.157, -3.81], [0.0, 0.0, -3.81], [0.0, 3.079, -3.81], [-3.079, 1.539, -2.721], [-3.079, 4.618, -2.721], [-3.079, 7.696, -2.721], [0.0, 1.539, -2.721], [0.0, 4.618, -2.721], [1.539, 4.618, -1.633], [-1.539, 1.539, -1.633], [-1.539, 4.618, -1.633], [-1.539, 7.696, -1.633], [-4.618, 4.618, -1.633], [1.539, 6.157, -0.544], [-1.539, 3.079, -0.544], [-1.539, 6.157, -0.544], [-4.618, 3.079, -0.544], [1.539, 3.079, -0.544], [-3.079, 6.157, 0.544], [0.0, 0.0, 0.544], [0.0, 3.079, 0.544], [0.0, 6.157, 0.544], [-3.079, 3.079, 0.544], [-3.079, 7.696, 1.633], [0.0, 1.539, 1.633], [0.0, 4.618, 1.633], [-3.079, 1.539, 1.633], [-3.079, 4.618, 1.633], [-1.539, 4.618, 2.721], [-1.539, 7.696, 2.721], [-4.618, 4.618, 2.721], [1.539, 4.618, 2.721], [-1.539, 1.539, 2.721], [-1.539, 6.157, 3.81], [-4.618, 3.079, 3.81], [1.539, 3.079, 3.81], [1.539, 6.157, 3.81], [-1.539, 3.079, 3.81], [-0.001, 3.078, 4.9], [-0.0, 6.154, 4.9], [-3.078, 3.076, 4.9], [-3.077, 6.153, 4.901], [0.0, -0.002, 4.9], [-3.076, 7.692, 5.988], [-0.002, 1.539, 5.989], [0.0, 7.693, 5.989], [-3.078, 4.613, 5.992], [-0.0, 4.617, 5.993], [1.542, 4.608, 7.079], [-4.62, 4.62, 7.079], [-1.542, 1.533, 7.08], [-1.536, 7.695, 7.08], [-1.539, 4.613, 7.088], [1.545, 6.147, 8.166], [-4.623, 3.081, 8.166], [-1.54, 3.064, 8.176], [-1.538, 6.163, 8.174], [1.539, 3.075, 8.176], [0.001, -0.005, 9.248], [0.01, 6.115, 9.267], [-3.088, 3.11, 9.27], [-3.072, 6.161, 9.275], [-0.006, 3.063, 9.278], [-0.002, 7.69, 10.275], [-0.057, 4.578, 10.328], [-3.018, 4.648, 10.328], [-3.116, 7.729, 10.397], [0.036, 1.495, 10.399], [-1.504, 7.32, 11.35], [-1.58, 1.894, 11.352], [1.332, 4.341, 11.529], [-4.402, 4.891, 11.531], [-1.537, 4.613, 11.994], [-6.145, 3.078, 12.313], [0.833, 5.38, 13.744], [-3.88, 3.87, 13.748], [-3.419, 6.51, 13.835], [0.374, 2.735, 13.838], [-1.14, 7.28, 13.888], [-1.905, 1.967, 13.891], [-1.526, 4.625, 15.069], [-6.145, 3.082, 15.154], [-0.757, 2.321, 16.478], [-2.292, 6.923, 16.474], [1.162, 4.24, 16.461], [-3.448, 2.704, 16.518], [0.398, 6.544, 16.519], [-4.215, 5.007, 16.465], [-1.523, 4.622, 17.809], [-6.142, 3.083, 17.822], [0.402, 2.698, 19.169], [-1.142, 7.315, 19.155], [-3.446, 6.548, 19.164], [-1.9, 1.93, 19.165], [0.787, 5.392, 19.165], [-3.834, 3.856, 19.162], [-1.522, 4.618, 20.494], [-6.143, 3.093, 20.515], [-0.755, 2.328, 21.878], [-2.3, 6.918, 21.816], [1.169, 4.245, 21.869], [-3.446, 2.706, 21.796], [0.401, 6.544, 21.809], [-4.214, 5.009, 21.889]]}, "structure_relaxed_in_r2scan": {"lattice_angstrom": [[3.079, 6.157, 0.0], [-6.157, 3.079, 0.0], [1.8, -1.45, 39.29]], "species": ["Nb", "Nb", "Nb", "Os", "Nb", "Nb", "Os", "Nb", "Nb", "Nb", "Si", "Si", "Si", "Si", "C", "C", "C", "C", "C", "Si", "Si", "Si", "Si", "Si", "C", "C", "C", "C", "C", "Si", "Si", "Si", "Si", "Si", "C", "C", "C", "C", "C", "Si", "Si", "Si", "Si", "Si", "C", "C", "C", "C", "C", "Si", "Si", "Si", "Si", "Si", "C", "C", "C", "C", "C", "Si", "Si", "Si", "Si", "Si", "C", "C", "C", "C", "C", "Si", "Si", "Si", "Si", "Si", "C", "C", "C", "C", "C", "Si", "Si", "Si", "Si", "Si", "C", "C", "C", "C", "C", "Si", "Si", "Si", "Si", "Si", "C", "C", "C", "C", "C", "Si", "Si", "Si", "Si", "Si", "C", "C", "C", "C", "C", "Si", "Si", "Si", "Si", "Si", "C", "C", "C", "C", "C", "Si", "Si", "Si", "Si", "Nb", "Nb", "Os", "Os", "Nb", "Nb", "Nb", "Nb", "Nb", "Nb", "Os", "Os", "Nb", "Nb", "Nb", "Nb", "Nb", "Nb", "Nb", "Nb", "Nb", "Nb", "Os", "Os", "Nb", "Nb", "Os", "Os", "Nb", "Nb", "Nb", "Nb"], "cartesian_positions_angstrom": [[-1.806, 1.47, -16.164], [-3.312, 6.067, -16.116], [-2.963, 8.779, -15.079], [0.628, 2.283, -14.868], [0.918, 4.949, -14.891], [-3.742, 3.39, -14.934], [-1.104, 6.826, -14.734], [-1.428, 4.127, -14.763], [-1.618, 1.482, -13.432], [-3.178, 6.224, -13.13], [0.244, 3.106, -12.534], [-0.326, 6.094, -12.509], [-5.79, 2.995, -12.493], [-3.304, 3.215, -12.4], [-0.034, 1.524, -11.478], [-3.056, 7.674, -11.431], [0.032, 7.682, -11.458], [-0.024, 4.609, -11.413], [-3.083, 4.692, -11.378], [1.562, 4.636, -10.375], [-1.551, 7.674, -10.352], [-4.61, 4.647, -10.348], [-1.568, 4.61, -10.333], [-1.537, 1.528, -10.323], [-4.62, 3.079, -9.271], [1.522, 3.1, -9.264], [1.542, 6.155, -9.254], [-1.544, 3.068, -9.251], [-1.524, 6.152, -9.248], [-3.082, 6.161, -8.174], [-3.074, 9.234, -8.17], [-3.086, 3.076, -8.168], [-0.003, 3.085, -8.164], [0.004, 6.155, -8.16], [-3.08, 4.62, -7.084], [0.001, 1.54, -7.082], [-3.081, 7.696, -7.08], [-3.08, 1.54, -7.076], [-0.002, 4.618, -7.073], [-4.619, 4.618, -5.99], [-1.539, 1.54, -5.989], [-1.542, 4.619, -5.988], [-1.541, 7.695, -5.988], [1.539, 4.616, -5.987], [-4.618, 3.078, -4.901], [1.54, 3.077, -4.9], [1.54, 6.157, -4.9], [-1.54, 3.079, -4.9], [-1.54, 6.157, -4.899], [0.0, 6.157, -3.81], [-3.079, 3.079, -3.81], [-3.079, 6.157, -3.81], [0.0, 0.0, -3.81], [0.0, 3.079, -3.81], [-3.079, 1.539, -2.721], [-3.079, 4.618, -2.721], [-3.079, 7.696, -2.721], [0.0, 1.539, -2.721], [0.0, 4.618, -2.721], [1.539, 4.618, -1.633], [-1.539, 1.539, -1.633], [-1.539, 4.618, -1.633], [-1.539, 7.696, -1.633], [-4.618, 4.618, -1.633], [1.539, 6.157, -0.544], [-1.539, 3.079, -0.544], [-1.539, 6.157, -0.544], [-4.618, 3.079, -0.544], [1.539, 3.079, -0.544], [-3.079, 6.157, 0.544], [0.0, 0.0, 0.544], [0.0, 3.079, 0.544], [0.0, 6.157, 0.544], [-3.079, 3.079, 0.544], [-3.079, 7.696, 1.633], [0.0, 1.539, 1.633], [0.0, 4.618, 1.633], [-3.079, 1.539, 1.633], [-3.079, 4.618, 1.633], [-1.539, 4.618, 2.721], [-1.539, 7.696, 2.721], [-4.618, 4.618, 2.721], [1.539, 4.618, 2.721], [-1.539, 1.539, 2.721], [-1.539, 6.157, 3.81], [-4.618, 3.079, 3.81], [1.539, 3.079, 3.81], [1.539, 6.157, 3.81], [-1.539, 3.079, 3.81], [-0.001, 3.081, 4.9], [-0.0, 6.158, 4.9], [-3.078, 3.078, 4.9], [-3.077, 6.155, 4.9], [0.0, 0.0, 4.9], [-3.076, 7.694, 5.987], [-0.002, 1.542, 5.987], [0.001, 7.696, 5.988], [-3.078, 4.614, 5.992], [0.0, 4.622, 5.992], [1.544, 4.612, 7.077], [-4.621, 4.624, 7.077], [-1.541, 1.539, 7.078], [-1.536, 7.697, 7.078], [-1.538, 4.618, 7.086], [1.551, 6.153, 8.164], [-4.628, 3.083, 8.165], [-1.542, 3.067, 8.171], [-1.534, 6.169, 8.17], [1.54, 3.079, 8.172], [0.001, 0.0, 9.25], [0.017, 6.126, 9.258], [-3.094, 3.11, 9.259], [-3.068, 6.154, 9.267], [-0.008, 3.083, 9.268], [0.001, 7.696, 10.274], [-0.032, 4.591, 10.316], [-3.043, 4.646, 10.316], [-3.108, 7.732, 10.414], [0.033, 1.504, 10.413], [-1.487, 7.32, 11.344], [-1.589, 1.91, 11.343], [1.341, 4.348, 11.486], [-4.415, 4.895, 11.486], [-1.539, 4.618, 12.05], [-6.15, 3.081, 12.304], [0.76, 5.393, 13.705], [-3.825, 3.85, 13.708], [-3.447, 6.522, 13.797], [0.381, 2.722, 13.802], [-1.146, 7.291, 13.868], [-1.921, 1.954, 13.865], [-1.532, 4.624, 15.038], [-6.151, 3.083, 15.054], [-0.759, 2.316, 16.43], [-2.305, 6.926, 16.427], [1.157, 4.239, 16.382], [-3.459, 2.696, 16.446], [0.392, 6.548, 16.447], [-4.224, 5.006, 16.38], [-1.534, 4.621, 17.764], [-6.154, 3.08, 17.743], [0.396, 2.699, 19.106], [-1.149, 7.315, 19.085], [-3.466, 6.546, 19.093], [-1.914, 1.928, 19.09], [0.777, 5.391, 19.1], [-3.85, 3.856, 19.093], [-1.53, 4.619, 20.437], [-6.159, 3.089, 20.439], [-0.751, 2.332, 21.798], [-2.323, 6.922, 21.72], [1.161, 4.247, 21.849], [-3.451, 2.71, 21.711], [0.398, 6.553, 21.751], [-4.229, 5.008, 21.844]]}}], "notes_on_the_results": {"notes": ["the search could add or remove atoms at the chemical potentials given, as if from a reservoir, and the interface energy includes what that gained; had the two crystals been their only source, with pure elements left over, the same cells would give 2.51 J/m², or less if those elements reacted in turn"]}, "run_times": ["structure search with the learned potential PET-MAD (155 atoms): 764 s on 16 vCPUs (AMD EPYC).", "r²SCAN relaxation in our DFT code (155 atoms): 263 s on 16 vCPUs (Intel Xeon).", "r²SCAN single point in our DFT code (155 atoms): 578 s on 16 vCPUs (Intel Xeon)."]}